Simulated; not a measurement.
{"material": "P4₂/mnm TaO₂(100) on Pm-3m Sr₃SnO(110)", "family": "joints between two conductors", "design": {"substrate": "Sr3SnO", "film": "TaO2", "fit": 1}, "method": "One abrupt interface between two stoichiometric slabs in vacuum, at 0 K, with the film strained to the substrate. Indices are on the axes of each space group's standard setting. Each crystal was relaxed beforehand in r²SCAN+rVV10 in VASP. The learned potential PET-MAD ranked its faces and endings, and with D3 chose the arrangement, and but for magnetic metals and some other magnets set the film's thinning and inner displacements and each slab's far face, which DFT holds as they are. r²SCAN+rVV10 in our DFT code (PAW, 480 eV, dipole correction) relaxed up to 6 Å on each side of the interface, and the same atoms of each slab alone, for up to three pairs of endings. The values are those of the pair with the highest work of separation less the cost of its two cuts, which is the potential's less what the bare slabs gain in DFT.", "check_against_measurements": {"summary": "The works were compared with published values for 30 pairs. The 6 pairs of solid elements, whose values rest on estimated surface energies, were 0.27 J/m² off (root mean square), but the 24 of a metal on a carbide, nitride or boride, mostly measured as liquid drops and then raised by 28% (the median by which the solid metals' calculated surface energies exceed their liquids' measured surface tensions), were 1.3 J/m² too high on average, and their differences hardly beat predicting none (1.15 against 1.26 J/m²). The work functions of 41 faces, nearly all of elements, were 0.31 eV off, and 0.11 eV too low on average. Works between other compounds, and the distance, are unchecked. About a fifth of the library was added after this comparison: most of its magnets, ordered alloys and semimetals, every crystal of over 24 atoms, and those with Pr, Nd or a noble gas.", "properties": {"work of separation": {"bar": "missed, with an error in a change of 1.18 J/m², against a bar of 0.45 and 1.44 for predicting no change", "least_change_taken_as_resolved": "1.45 J/m²"}, "contact potential": {"bar": "missed, with an error in a change of 0.41 eV, against a bar of 0.30 and 0.82 for predicting no change", "least_change_taken_as_resolved": "0.45 eV"}}}, "warnings": ["Nothing tests how far the two crystals would react in time, or whether this interface could be grown. Other faces, endings or oxygen contents can give very different values."], "caution": "Some of these results are doubtful; see the notes after them.", "substrate": {"formula": "Sr3SnO", "space_group": "Pm-3m", "lattice_lengths_A": [5.131, 5.131, 5.131], "face": "(110)", "cells_in_the_ending": 1, "outer_planes_before_relaxing": "Sr, SrSnO at 1.8 Å (the cut goes through a plane of Sr₂, and leaves it partly filled, with Sr)", "on_the_relaxed_bare_face": "each element's outermost atom lies at a depth of 0.0 Å for Sr, 1.4 Å for O and 1.6 Å for Sn", "bare_work_function_eV": 1.88}, "film": {"formula": "TaO2", "space_group": "P4_2/mnm", "lattice_lengths_A": [4.948, 4.948, 2.853], "face": "(100)", "cells_in_the_ending": 1, "outer_planes_before_relaxing": "O, Ta at 1.1 Å, O at 2.1 Å, O at 2.5 Å", "on_the_relaxed_bare_face": "each element's outermost atom lies at a depth of 0.0 Å for O and 1.4 Å for Ta", "note": "The lattice lengths are the unstrained crystal's, and the bare levels the strained film's.", "bare_work_function_eV": 4.39}, "fit": "5 cells of TaO₂(100) on 2 of Sr₃SnO(110), with [010] along [001], in 74.5 Å² and 115 atoms; the film is strained by +3.7% and +1.7% in the plane and −3.8% along its normal", "values": {"work_of_separation_J_per_m2": 0.84, "shortest_distance_across_A": 2.36, "contact_potential_eV": 2.51}, "standard_errors": {"contact_potential_eV": 0.12}, "definitions": {"work_of_separation_J_per_m2": "The energy to part the interface into two relaxed slabs, with the film still strained.", "shortest_distance_across_A": "The shortest distance between an atom of the substrate and one of the film.", "contact_potential_eV": "The film's work function less the substrate's, on the bare faces that join.", "standard_errors": "Rough allowances for tied endings, a field in a slab, charge in r²SCAN's bands or a semimetal's gap on the k-mesh. They aren't statistical, and leave out the method's own error."}, "search": ["the learned potential PET-MAD, with D3's dispersion, relaxed 32 placings, and has a work of separation of 0.88 J/m² for this one", "Sr₃SnO ends, before relaxing and in one cell of its face, in Sr, SrSnO at 1.8 Å (the cut goes through a plane of Sr₂, and leaves it partly filled, with Sr)", "TaO₂ ends, before relaxing and in one cell of its face, in O, Ta at 1.1 Å, O at 2.1 Å, O at 2.5 Å"], "other_endings": [], "bonding": "shortest distance across 2.36 Å (O–Sr, the film's atom first); contacts within 1.17 times their covalent radii and 0.7 Å of both atoms' shortest: O–Sr 8.1 per nm² at 2.36–2.66 Å", "structure": {"cell_A": [[5.131, 0.0, 0.0], [0.0, 14.513, 0.0], [0.0, 0.0, 40.32]], "symbols": "Sr Sr Sn O Sr Sr Sr Sn O Sr Sr Sr Sn O Sr Sr Sr Sn O Sr Sr Sr Sn O Sr Sr Sr Sn O Sr Sr Sr Sn O Sr Sr Sr Sn O Sr O Ta O O Ta O O Ta O O Ta O O Ta O O Ta O O Ta O O Ta O O Ta O O Ta O O Ta O O Ta O O Ta O O Ta O O Ta O O Ta O O Ta O O Ta O O Ta O O Ta O O Ta O O Ta O O Ta O O Ta O O Ta O", "substrate_atoms": 40, "positions_from_the_learned_potential_A": [[2.56, 2.23, 6.55], [5.13, 14.38, 7.89], [5.13, 3.52, 8.09], [2.56, 0.23, 7.97], [2.57, 5.33, 9.57], [2.56, 1.68, 9.97], [5.13, 3.67, 11.63], [5.13, 14.46, 11.61], [2.56, 3.62, 11.62], [2.57, 1.81, 13.42], [2.57, 5.44, 13.42], [5.12, 0.05, 15.24], [5.13, 3.58, 15.21], [2.56, 14.5, 15.17], [2.55, 5.26, 17.01], [2.54, 1.78, 17.32], [5.01, 3.3, 19.54], [0.02, 14.38, 18.61], [2.59, 3.78, 18.96], [2.73, 5.94, 20.39], [2.56, 9.48, 6.55], [5.13, 7.12, 7.89], [5.13, 10.77, 8.09], [2.56, 7.49, 7.97], [2.57, 12.58, 9.57], [2.56, 8.93, 9.97], [5.13, 10.93, 11.63], [5.13, 7.2, 11.61], [2.56, 10.88, 11.62], [2.57, 9.07, 13.42], [2.57, 12.7, 13.42], [0.0, 7.25, 15.25], [5.13, 10.81, 15.19], [2.57, 7.23, 15.19], [2.55, 12.54, 16.89], [2.58, 8.99, 17.26], [5.11, 10.65, 19.21], [0.07, 7.17, 18.66], [2.55, 11.06, 18.85], [2.61, 13.09, 20.24], [5.01, 10.49, 33.77], [4.69, 9.04, 32.52], [3.48, 10.49, 31.72], [1.06, 9.03, 31.33], [2.1, 10.48, 30.2], [3.22, 9.03, 29.2], [0.6, 10.49, 28.93], [4.69, 9.04, 27.83], [3.64, 10.5, 26.76], [1.02, 9.0, 26.47], [2.16, 10.33, 25.48], [3.28, 9.03, 24.32], [0.86, 10.46, 23.91], [4.72, 9.1, 23.05], [4.58, 10.59, 21.74], [5.01, 13.39, 33.77], [4.69, 11.95, 32.52], [3.48, 13.39, 31.72], [1.06, 11.94, 31.33], [2.1, 13.39, 30.2], [3.22, 11.93, 29.2], [0.6, 13.39, 28.93], [4.69, 11.94, 27.83], [3.64, 13.37, 26.75], [1.1, 11.91, 26.38], [2.15, 13.51, 25.44], [3.14, 11.91, 24.44], [0.8, 13.41, 23.88], [4.66, 11.86, 23.29], [4.08, 13.35, 22.13], [5.01, 1.78, 33.77], [4.69, 0.33, 32.52], [3.48, 1.78, 31.72], [1.06, 0.33, 31.33], [2.1, 1.78, 30.2], [3.22, 0.32, 29.2], [0.6, 1.78, 28.93], [4.69, 0.33, 27.83], [3.67, 1.81, 26.76], [1.03, 0.33, 26.52], [2.18, 1.64, 25.47], [3.3, 0.33, 24.32], [0.89, 1.81, 23.93], [4.76, 0.47, 23.08], [4.46, 1.92, 21.8], [5.01, 4.69, 33.77], [4.69, 3.24, 32.52], [3.48, 4.69, 31.72], [1.06, 3.23, 31.33], [2.1, 4.68, 30.2], [3.22, 3.23, 29.2], [0.6, 4.68, 28.93], [4.69, 3.23, 27.83], [3.65, 4.67, 26.76], [1.11, 3.26, 26.4], [2.15, 4.83, 25.5], [3.19, 3.26, 24.46], [0.95, 4.66, 23.87], [4.68, 3.24, 23.3], [4.43, 4.66, 21.82], [5.01, 7.59, 33.77], [4.69, 6.14, 32.52], [3.48, 7.59, 31.72], [1.06, 6.13, 31.33], [2.1, 7.58, 30.2], [3.22, 6.13, 29.2], [0.6, 7.59, 28.93], [4.69, 6.13, 27.83], [3.63, 7.58, 26.76], [1.02, 6.17, 26.48], [2.17, 7.59, 25.41], [3.3, 6.12, 24.38], [0.82, 7.61, 23.83], [4.77, 6.05, 23.19], [4.04, 7.51, 22.05]], "relaxed_positions_A": [[2.56, 2.23, 6.55], [5.13, 14.38, 7.89], [5.13, 3.52, 8.09], [2.56, 0.23, 7.97], [2.57, 5.33, 9.57], [2.56, 1.68, 9.97], [5.13, 3.67, 11.63], [5.13, 14.46, 11.61], [2.56, 3.62, 11.62], [2.57, 1.81, 13.42], [2.57, 5.44, 13.42], [5.13, 0.05, 15.26], [5.13, 3.59, 15.18], [2.57, 14.5, 15.19], [2.57, 5.25, 17.0], [2.53, 1.78, 17.36], [4.99, 3.32, 19.57], [0.03, 14.32, 18.68], [2.61, 3.79, 18.93], [2.72, 6.02, 20.36], [2.56, 9.48, 6.55], [5.13, 7.12, 7.89], [5.13, 10.77, 8.09], [2.56, 7.49, 7.97], [2.57, 12.58, 9.57], [2.56, 8.93, 9.97], [5.13, 10.93, 11.63], [5.13, 7.2, 11.61], [2.56, 10.88, 11.62], [2.57, 9.07, 13.42], [2.57, 12.7, 13.42], [0.01, 7.24, 15.21], [5.13, 10.84, 15.17], [2.58, 7.24, 15.17], [2.56, 12.54, 16.91], [2.57, 8.99, 17.18], [5.1, 10.59, 19.13], [0.09, 7.13, 18.59], [2.55, 10.98, 18.77], [2.59, 12.92, 20.3], [5.01, 10.5, 33.73], [4.69, 9.05, 32.48], [3.49, 10.5, 31.69], [1.06, 9.04, 31.3], [2.11, 10.49, 30.17], [3.22, 9.04, 29.17], [0.6, 10.49, 28.9], [4.69, 9.04, 27.8], [3.64, 10.5, 26.74], [1.03, 8.99, 26.44], [2.13, 10.33, 25.47], [3.3, 9.07, 24.32], [0.88, 10.47, 23.89], [4.71, 9.17, 22.99], [4.59, 10.66, 21.65], [5.01, 13.4, 33.73], [4.69, 11.95, 32.48], [3.49, 13.4, 31.69], [1.06, 11.94, 31.3], [2.11, 13.39, 30.17], [3.22, 11.94, 29.17], [0.6, 13.4, 28.9], [4.69, 11.94, 27.8], [3.65, 13.38, 26.72], [1.1, 11.91, 26.36], [2.16, 13.53, 25.37], [3.16, 11.88, 24.43], [0.79, 13.43, 23.8], [4.64, 11.87, 23.25], [3.94, 13.39, 22.18], [5.01, 1.79, 33.73], [4.69, 0.34, 32.48], [3.49, 1.79, 31.69], [1.06, 0.33, 31.3], [2.11, 1.78, 30.17], [3.22, 0.33, 29.17], [0.6, 1.79, 28.9], [4.69, 0.33, 27.8], [3.66, 1.82, 26.73], [1.02, 0.31, 26.47], [2.16, 1.64, 25.44], [3.34, 0.39, 24.27], [0.84, 1.82, 23.9], [4.74, 0.51, 22.93], [4.41, 1.99, 21.73], [5.01, 4.69, 33.73], [4.69, 3.24, 32.48], [3.49, 4.69, 31.69], [1.06, 3.23, 31.3], [2.11, 4.68, 30.17], [3.22, 3.23, 29.17], [0.6, 4.69, 28.9], [4.69, 3.24, 27.8], [3.64, 4.67, 26.74], [1.09, 3.29, 26.4], [2.12, 4.86, 25.49], [3.15, 3.28, 24.42], [0.92, 4.66, 23.86], [4.63, 3.28, 23.29], [4.34, 4.67, 21.77], [5.01, 7.59, 33.73], [4.69, 6.14, 32.48], [3.49, 7.59, 31.69], [1.06, 6.14, 31.3], [2.11, 7.59, 30.17], [3.22, 6.13, 29.17], [0.6, 7.59, 28.9], [4.69, 6.14, 27.8], [3.65, 7.59, 26.74], [1.01, 6.18, 26.45], [2.18, 7.58, 25.36], [3.34, 6.09, 24.36], [0.78, 7.63, 23.76], [4.75, 6.08, 23.1], [3.91, 7.53, 22.1]], "largest_force_eV_per_A": 0.025}, "notes_on_the_results": {"warnings": ["Sr₃SnO has few states at its Fermi level, which its faces, strain or doping can therefore move, and it's calculated without spin–orbit coupling. On this k-mesh its slab shows a gap of 0.23 eV, within which that level is unsure, and the standard errors allow half of it."]}, "run_times": ["structure search with the learned potential PET-MAD and D3 (115 atoms): 184 s on 16 vCPUs (Intel Xeon).", "r²SCAN+rVV10 relaxation of a slab in our DFT code, 2 runs (75 to 115 atoms): 369 to 732 s each on 16 vCPUs (Intel Xeon).", "r²SCAN+rVV10 single point of a slab in our DFT code (115 atoms): 419 s on 60 vCPUs (Intel Xeon).", "r²SCAN+rVV10 relaxation of a slab in our DFT code (40 atoms): 212 s on 16 vCPUs (Intel Xeon).", "r²SCAN+rVV10 single point of a slab in our DFT code (40 atoms): 417 s on 16 vCPUs (Intel Xeon).", "r²SCAN+rVV10 single point of a slab in our DFT code (75 atoms): 279 s on 16 vCPUs (Intel Xeon)."]}